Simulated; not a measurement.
{"formula": "CoFe3(PO4)4", "space_group": "Pm", "property": "a calculation that gave no result", "of": {"calculation": "a switching path"}, "method": {"name": "a switching path, for the crystal as relaxed in r²SCAN+U (U = 2.3 eV on Co and 2.5 eV on Fe)", "program": "The DFT code for the ground state"}, "notes": ["The remaining notes are on the crystal's structure and ground state.", "In our tests on oxides, the gap in r²SCAN with a U missed measured ones by 0.5 eV on average, and was about as often too wide as too narrow.", "r²SCAN+U can choose the wrong magnetic order, or give one to a crystal that really has none."], "structure": {"cell": {"a": 4.805, "b": 5.815, "c": 9.789, "beta": 90.51}, "sites": [["Co", "1a", -0.0262, 0, 0.0121], ["Fe", "1a", 0.3828, 0, 0.5113], ["Fe", "1b", 0.4803, 0.5, 0.0563], ["Fe", "1b", 0.8857, 0.5, 0.5593], ["P", "1a", 0.53, 0, 0.1884], ["P", "1a", 0.8349, 0, 0.6925], ["P", "1b", 0.0385, 0.5, 0.8785], ["P", "1b", 0.3293, 0.5, 0.3778], ["O", "1a", 0.1445, 0, 0.6678], ["O", "1a", 0.2159, 0, 0.1616], ["O", "1a", 0.5839, 0, 0.341], ["O", "1a", 0.7779, 0, 0.8458], ["O", "1b", 0.0958, 0.5, 0.7261], ["O", "1b", 0.268, 0.5, 0.2261], ["O", "1b", 0.64, 0.5, 0.4043], ["O", "1b", 0.7282, 0.5, 0.903], ["O", "2c", 0.1888, 0.2945, 0.9508], ["O", "2c", 0.1829, 0.2948, 0.4528], ["O", "2c", 0.6767, 0.2059, 0.1165], ["O", "2c", 0.6849, 0.2047, 0.6188]], "relaxed_in": "r²SCAN+U (U = 2.3 eV on Co and 2.5 eV on Fe)", "starting_structure": "a calculated one from the Materials Project"}, "ground_state": {"method": "r²SCAN+U", "program": "dft", "energy_above_hull_meV_per_atom": 20, "magnetic_order": "ferrimagnetic", "kind_of_order_is_decided_in_this_method": false}, "notes_on_the_results": {"notes": ["The polarisation would be the change from a reference, a non-polar structure halfway to the reversed crystal, and each one that DFT was given couldn't be relaxed, or changed too far as it relaxed. The search found only far references, which take a large shear, or a shift of over 1.2 Å for some atom or 0.56 Å as a root mean square. A real crystal may well not switch by so long a route."]}, "run_times": {"this_calculation": ["The learned potential PET-OMat, screening of polarisation-switching paths (24 atoms, 2 paths): 30 s on 4 vCPUs (AMD EPYC).", "r²SCAN+U relaxation, 7 runs (24 atoms, spin-polarised): from 21 s (40 k-points, 2 steps) to 2.9 min (32 k-points, 31 steps) on 16 vCPUs, summing to 7.6 min.", "r²SCAN+U single point, 4 runs (24 atoms, spin-polarised): from 22 s (176 k-points) to 53 s (144 k-points) on 16 vCPUs, summing to 2.7 min.", "r²SCAN+U relaxation, with its SCF unconverged (24 atoms, 32 k-points, spin-polarised): 41 s on 16 vCPUs (AMD EPYC).", "r²SCAN+U relaxation, unconverged (24 atoms, 32 k-points, spin-polarised, 30 steps): 2.0 h on 16 vCPUs (Intel Xeon).", "Together these used 35 vCPU-hours."]}}